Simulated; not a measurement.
{"material": "amorphous SiO₂/largely crystalline HfO₂ with an oxide layer of 75% Sr and 25% Zr", "family": "dipole layers between amorphous silica and largely crystalline hafnia", "design": {"dopant": "Sr", "codopant": "Zr", "share": 25}, "added_cations_1e14_per_cm2": {"Sr": 5.44, "Zr": 1.81}, "method": "Learned potentials made this structure. NEP89 quenched the two films, and PET-MAD relaxed them, and then, with every mass set to 25 u, melted the middle of the stack at 5000 K, held it at 3200 K for 4.5 ps, cooled it to 1400 K in 9 ps and then to 100 K, and relaxed it. r²SCAN at 500 eV (PAW, Γ point, dipole correction) then relaxed it for up to 12 steps, towards 0.12 eV/Å. Atoms tagged 0 stayed where the potentials put them, and those tagged 2 moved as one body. The undoped stacks' and crystalline oxides' values were calculated beforehand in the DFT code, with the same PAW files. A threshold shift is the vacuum step of a blank, which is the same stack with a layer of HfO₂, less this stack's.", "check_against_measurements": "This method missed its check: for six elements, differences between mean shifts were 0.32 V off, where 0.25 was allowed and predicting no change gives 0.44. That supports a large change's direction, and not its size. The other quantities are unchecked. Measured with Sr alone, in other stacks: the most negative of five caps of unknown dose (Kirsch et al., Applied Physics Letters, 2008), whose shifts were 0.25 to 0.6 V in size (Sivasubramani et al., VLSI Symposium 2007). No measured shift was compared for Zr.", "limits": "There is no silicon channel, gate metal or fixed charge, and the layer was put at the interface by hand. The potentials have no explicit long-range electrostatics. PET-MAD's energies favour large dipoles more than r²SCAN's do, so it probably exaggerates differences between layers. The slab's free faces can set its gap. The melt's height is fixed by an assumed volume for each oxide, which the added thickness mostly repeats.", "note": "This is one small glass. Its step scatters from glass to glass by 0.6 to 1.2 V, depending on the layer, so only the mean of many is a prediction. A state's shares are as the DFT code divides it among the atoms, and another division would give other shares.", "zero_of_the_shifts": "The blank only adds HfO₂ to HfO₂, which should shift nothing, yet its vacuum step lies 0.26 ± 0.05 V from that of the stack with no layer, for an unknown cause. So the zero of these shifts is unsure by about that much, and those from the blank were mostly more negative than the measured ones.", "threshold_shift_of_all_cells_V": {"mean": -1.057, "standard_error": 0.075, "cells": 128, "mean_from_the_stack_with_no_layer": -0.793}, "r2SCAN": {"vacuum_step_hafnia_less_silica_eV": -1.542, "slab_gap_eV": 3.265, "highest_filled_state_shares": {"Si": 0.04, "O": 0.95, "Hf": 0.0, "Sr": 0.01, "Zr": 0.0}, "lowest_empty_state_shares": {"Si": 0.0, "O": 0.44, "Hf": 0.53, "Sr": 0.01, "Zr": 0.01}, "threshold_shift_V": 0.302, "largest_force_left_eV_per_angstrom": 0.112, "dopants": {"Sr": {"effective_coordination_number": 5.12, "oxygen_bond_angstrom": 2.534, "share_of_its_oxygens_on_Si": 0.52, "share_of_its_oxygens_on_Hf": 0.62}, "Zr": {"effective_coordination_number": 5.14, "oxygen_bond_angstrom": 2.07, "share_of_its_oxygens_on_Si": 0.5, "share_of_its_oxygens_on_Hf": 0.75}}, "Si_O_Si_bridges": 40, "oxygens_on_one_Si": 16, "O_O_bonds": 0}, "structure_from_the_learned_potentials": {"cell_angstrom": [10.5, 10.5, 29.0], "elements": "Si Si O O O O Si Si O Si Si Si O O Si O O O O O Si Si Si O Si Si O O Si Si O Si O O O O O Si Si O O O O O O O O O O O Si O Si O O O Si O O O Si O O O O O O O O Si Si O O O O O Hf Hf Hf O O O Hf O O O O O Hf O Hf O Hf O O O O Hf O O Hf O Hf Hf Hf O O Hf Hf O Hf O O O O O Hf O O O O O Hf Hf Hf O Hf O Hf O O O O O O Hf O O O O O Hf O Hf O Sr Sr Zr O O Sr Sr O O O Zr O O Sr Sr O O", "tags": "111011101000100000101010100111110001000011100110010010100101111001100101112111111212122221212121122212221112112222121112212121122211112222221121111111111111111111", "positions_angstrom": [[1.966, 1.904, 11.584], [8.098, 1.05, 9.166], [1.52, 3.278, 10.776], [2.651, 1.291, 7.181], [2.899, 1.95, 12.884], [8.541, 1.835, 12.373], [0.513, 8.027, 15.878], [8.625, 1.405, 6.072], [4.229, 6.894, 10.697], [2.862, 2.906, 7.112], [1.826, 6.92, 8.465], [10.411, 3.842, 6.022], [1.084, 7.966, 14.334], [6.499, 3.457, 7.345], [7.624, 4.631, 7.389], [4.256, 3.054, 6.19], [7.015, 5.874, 6.566], [8.949, 10.359, 5.649], [9.463, 8.314, 15.712], [7.37, 8.236, 5.524], [9.554, 0.696, 11.814], [3.783, 0.12, 7.219], [2.56, 4.216, 9.961], [3.461, 9.398, 6.188], [2.783, 7.717, 10.882], [7.291, 8.768, 8.73], [8.755, 1.414, 7.715], [7.418, 3.918, 13.475], [8.76, 3.406, 12.74], [7.523, 3.977, 10.185], [9.256, 0.55, 10.212], [2.31, 7.09, 13.663], [2.096, 7.242, 5.319], [6.136, 8.044, 7.84], [7.091, 1.838, 5.586], [9.89, 0.599, 15.242], [9.135, 4.276, 6.935], [0.604, 6.722, 5.806], [6.324, 7.329, 6.376], [3.176, 3.6, 8.57], [5.148, 0.368, 11.039], [0.603, 1.117, 12.06], [7.416, 2.397, 9.799], [7.843, 4.937, 8.953], [9.776, 2.42, 5.44], [7.516, 8.092, 10.168], [1.725, 8.033, 9.624], [1.421, 3.504, 6.605], [3.222, 7.095, 7.642], [8.713, 4.191, 11.275], [3.409, 7.758, 6.163], [8.639, 8.682, 7.771], [4.947, 5.497, 11.313], [4.869, 7.239, 5.655], [3.294, 9.203, 11.202], [10.0, 7.893, 5.541], [8.78, 8.806, 6.122], [2.652, 1.093, 10.35], [7.026, 10.352, 8.978], [6.065, 4.497, 10.655], [9.814, 1.618, 16.507], [1.894, 5.609, 9.471], [3.676, 4.483, 11.137], [5.224, 0.85, 6.994], [3.758, 9.966, 8.68], [6.826, 0.454, 14.198], [2.36, 7.971, 18.706], [0.204, 5.249, 5.185], [0.657, 6.54, 7.423], [3.816, 10.477, 10.264], [5.748, 2.313, 6.473], [9.301, 9.835, 12.637], [10.389, 0.83, 17.921], [6.015, 2.606, 20.226], [7.764, 2.534, 23.809], [7.537, 7.978, 13.635], [6.55, 1.325, 16.05], [5.073, 4.428, 19.621], [4.224, 8.057, 19.726], [0.784, 6.609, 16.681], [7.349, 9.864, 16.352], [2.514, 6.038, 23.803], [7.39, 5.584, 17.203], [10.206, 2.537, 23.752], [0.662, 9.793, 20.058], [7.766, 6.032, 23.804], [2.508, 9.538, 23.806], [10.16, 7.789, 21.795], [8.911, 7.786, 23.382], [9.462, 6.061, 13.363], [6.324, 9.534, 22.282], [8.666, 2.328, 19.896], [8.912, 0.783, 23.384], [6.272, 5.939, 20.218], [7.437, 4.28, 21.992], [8.699, 5.264, 15.675], [5.875, 9.517, 20.125], [3.658, 0.785, 23.382], [4.91, 0.784, 21.797], [7.439, 0.781, 21.996], [1.951, 2.658, 18.069], [4.911, 7.783, 21.795], [3.658, 7.786, 23.379], [3.66, 4.286, 23.384], [9.541, 0.564, 19.764], [3.419, 10.032, 19.619], [1.362, 9.233, 16.516], [1.075, 6.038, 22.276], [7.391, 5.96, 13.999], [2.496, 4.455, 17.435], [6.324, 6.032, 22.281], [7.438, 7.785, 21.994], [4.91, 4.284, 21.799], [10.162, 0.785, 21.796], [8.356, 9.627, 19.329], [10.207, 6.038, 23.749], [8.38, 9.596, 14.573], [3.608, 5.938, 19.56], [3.656, 2.666, 19.229], [2.188, 7.789, 21.988], [2.189, 0.788, 21.99], [5.063, 8.101, 18.027], [6.323, 2.531, 22.282], [6.734, 9.188, 18.117], [1.072, 9.538, 22.277], [8.292, 2.159, 16.645], [4.858, 1.034, 19.626], [10.202, 9.538, 23.751], [1.075, 2.537, 22.279], [2.513, 2.538, 23.808], [7.62, 7.405, 17.844], [0.457, 2.815, 16.458], [5.178, 2.467, 15.276], [5.781, 0.674, 17.894], [4.949, 9.534, 23.749], [8.911, 4.282, 23.379], [4.955, 2.534, 23.756], [4.957, 6.038, 23.755], [7.76, 9.534, 23.815], [2.189, 4.287, 21.992], [0.87, 2.715, 19.81], [9.726, 3.921, 19.838], [10.161, 4.283, 21.794], [1.874, 6.082, 18.456], [8.828, 5.05, 18.576], [4.252, 4.654, 15.612], [5.574, 8.665, 12.355], [1.793, 9.907, 18.363], [5.808, 4.475, 17.789], [2.034, 5.579, 14.261], [5.519, 2.082, 12.788], [9.476, 7.641, 11.493], [10.127, 3.5, 13.602], [5.656, 5.955, 12.683], [0.637, 5.764, 19.959], [10.488, 5.11, 14.712], [2.594, 0.98, 17.304], [3.716, 7.782, 13.773], [1.823, 0.605, 14.722], [8.949, 7.292, 19.778], [6.227, 5.991, 15.552], [1.835, 7.095, 12.037]]}, "structure_after_r2SCAN": {"cell_angstrom": [10.5, 10.5, 29.0], "elements": "Si Si O O O O Si Si O Si Si Si O O Si O O O O O Si Si Si O Si Si O O Si Si O Si O O O O O Si Si O O O O O O O O O O O Si O Si O O O Si O O O Si O O O O O O O O Si Si O O O O O Hf Hf Hf O O O Hf O O O O O Hf O Hf O Hf O O O O Hf O O Hf O Hf Hf Hf O O Hf Hf O Hf O O O O O Hf O O O O O Hf Hf Hf O Hf O Hf O O O O O O Hf O O O O O Hf O Hf O Sr Sr Zr O O Sr Sr O O O Zr O O Sr Sr O O", "tags": "111011101000100000101010100111110001000011100110010010100101111001100101112111111212122221212121122212221112112222121112212121122211112222221121111111111111111111", "positions_angstrom": [[1.743, 1.912, 11.459], [8.027, 1.101, 9.143], [1.385, 3.29, 10.64], [2.651, 1.291, 7.181], [2.68, 2.011, 12.743], [8.269, 1.936, 12.388], [0.092, 8.35, 15.638], [8.625, 1.405, 6.072], [4.031, 6.929, 10.642], [2.862, 2.906, 7.112], [1.826, 6.92, 8.465], [10.411, 3.842, 6.022], [0.656, 8.158, 14.108], [6.499, 3.457, 7.345], [7.624, 4.631, 7.389], [4.256, 3.054, 6.19], [7.015, 5.874, 6.566], [8.949, 10.359, 5.649], [9.054, 8.722, 15.64], [7.37, 8.236, 5.524], [9.313, 0.831, 11.829], [3.783, 0.12, 7.219], [2.492, 4.218, 9.922], [3.461, 9.398, 6.188], [2.606, 7.745, 10.856], [7.291, 8.768, 8.73], [8.755, 1.414, 7.715], [7.13, 4.051, 13.47], [8.483, 3.508, 12.786], [7.408, 4.019, 10.168], [9.161, 0.663, 10.228], [1.853, 7.129, 13.619], [2.096, 7.242, 5.319], [6.136, 8.044, 7.84], [7.091, 1.838, 5.586], [9.321, 1.019, 15.094], [9.135, 4.276, 6.935], [0.604, 6.722, 5.806], [6.324, 7.329, 6.376], [3.176, 3.6, 8.57], [4.914, 0.443, 11.049], [0.363, 1.262, 12.078], [7.292, 2.44, 9.756], [7.843, 4.937, 8.953], [9.776, 2.42, 5.44], [7.532, 8.066, 10.134], [1.64, 8.075, 9.557], [1.421, 3.504, 6.605], [3.222, 7.095, 7.642], [8.535, 4.245, 11.309], [3.409, 7.758, 6.163], [8.639, 8.682, 7.771], [4.805, 5.575, 11.238], [4.869, 7.239, 5.655], [3.101, 9.225, 11.233], [10.0, 7.893, 5.541], [8.78, 8.806, 6.122], [2.37, 1.0, 10.27], [7.026, 10.352, 8.978], [5.945, 4.599, 10.579], [9.144, 2.027, 16.34], [1.868, 5.626, 9.464], [3.58, 4.478, 11.132], [5.224, 0.85, 6.994], [3.758, 9.966, 8.68], [6.225, 0.607, 14.053], [1.577, 8.375, 18.564], [0.204, 5.249, 5.185], [0.657, 6.54, 7.423], [3.634, 10.478, 10.248], [5.748, 2.313, 6.473], [9.04, 9.995, 12.672], [9.723, 1.204, 17.709], [5.305, 2.997, 20.001], [6.995, 2.943, 23.589], [7.207, 8.186, 13.616], [5.924, 1.627, 15.848], [4.38, 4.822, 19.415], [3.482, 8.5, 19.505], [0.264, 6.951, 16.493], [6.85, 10.215, 16.257], [1.745, 6.447, 23.583], [6.723, 5.983, 17.125], [9.436, 2.946, 23.532], [-0.102, 10.161, 19.799], [6.997, 6.441, 23.584], [1.738, 9.946, 23.587], [9.39, 8.198, 21.576], [8.141, 8.194, 23.162], [9.111, 6.154, 13.456], [5.554, 9.942, 22.062], [7.927, 2.785, 19.609], [8.142, 1.192, 23.164], [5.547, 6.304, 20.002], [6.667, 4.689, 21.773], [8.159, 5.537, 15.725], [5.107, 9.941, 19.911], [2.888, 1.194, 23.162], [4.14, 1.193, 21.578], [6.67, 1.19, 21.776], [1.294, 3.078, 17.943], [4.141, 8.192, 21.575], [2.888, 8.195, 23.159], [2.891, 4.695, 23.164], [8.83, 1.037, 19.552], [2.669, 10.486, 19.356], [0.972, 9.573, 16.223], [0.305, 6.447, 22.056], [7.076, 6.137, 13.965], [1.855, 4.817, 17.223], [5.555, 6.441, 22.061], [6.668, 8.194, 21.774], [4.14, 4.693, 21.579], [9.392, 1.194, 21.576], [7.611, 10.128, 19.166], [9.437, 6.446, 23.529], [7.91, 9.901, 14.486], [2.958, 6.372, 19.352], [2.943, 3.05, 19.085], [1.418, 8.198, 21.768], [1.42, 1.197, 21.771], [4.32, 8.525, 17.811], [5.554, 2.94, 22.062], [6.04, 9.572, 17.947], [0.302, 9.947, 22.057], [7.615, 2.518, 16.471], [4.176, 1.422, 19.406], [9.432, 9.947, 23.532], [0.305, 2.946, 22.059], [1.743, 2.946, 23.588], [6.938, 7.823, 17.732], [-0.311, 3.327, 16.39], [4.648, 2.815, 15.026], [5.058, 1.033, 17.643], [4.179, 9.942, 23.53], [8.142, 4.691, 23.16], [4.185, 2.942, 23.536], [4.187, 6.446, 23.535], [6.99, 9.943, 23.595], [1.419, 4.696, 21.773], [0.127, 3.074, 19.64], [9.015, 4.354, 19.636], [9.391, 4.692, 21.574], [1.273, 6.446, 18.283], [8.241, 5.598, 18.439], [3.747, 5.077, 15.361], [5.09, 8.862, 12.715], [1.082, 10.326, 18.103], [5.119, 4.854, 17.59], [1.464, 5.676, 14.253], [5.157, 2.329, 12.578], [9.297, 7.764, 11.638], [9.816, 3.596, 13.69], [5.427, 6.067, 12.623], [0.028, 6.136, 19.774], [10.024, 5.182, 14.919], [1.869, 1.445, 17.064], [3.324, 7.593, 13.938], [1.28, 1.116, 14.57], [8.736, 7.95, 19.27], [5.753, 6.366, 15.4], [1.597, 7.131, 11.965]]}, "run_times": ["melt and quench of 2 cells with the learned potential PET-MAD, 64 runs (162 atoms): 3,407 to 6,170 s each on 4 vCPUs (AMD EPYC).", "r²SCAN relaxation, 128 runs (162 atoms): 111 to 1,262 s each on 16 vCPUs (AMD EPYC, Intel Xeon).", "HSE06 single point, 4 runs (162 atoms): 439 to 702 s each on 16 vCPUs (AMD EPYC)."]}